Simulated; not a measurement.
{"formula": "MnMoSe4", "space_group": "P-6m2", "property": "Bader charges", "method": {"name": "r²SCAN+rVV10, with Bader's analysis of the density", "program": "our DFT code", "known_error": "In our tests on over 100 crystals, our DFT code's and VASP's mean charges of an element differed by 0.01 e in the median, and by about 0.3 e at most, in perchlorates, where our DFT code's match a calculation with all the electrons."}, "notes": ["A Bader charge is not an oxidation state: in a salt it's usually smaller, and in an alloy it also counts how the atoms share the space.", "Our own script averages the atoms' charges, and gives any maximum of the density on a bond between two like atoms of a non-metal or metalloid to those atoms.", "The remaining notes are on the crystal's structure and ground state.", "Without a U, the gap in r²SCAN+rVV10 of a compound with moments on an open d shell can be several times too narrow.", "r²SCAN+rVV10 can choose the wrong magnetic order, or give one to a crystal that really has none."], "caution": "The crystal's structure or ground state is in some doubt; see the notes after the results.", "values": {"mean_charges_e": {"Mn": 1.03, "Mo": 1.08, "Se": -0.53}, "mean_basin_volumes_Å3": {"Mn": 10.3, "Mo": 14.1, "Se": 25.0}}, "structure": {"cell": {"a": 3.356, "c": 12.739}, "sites": [["Mn", "1a", 0, 0, 0], ["Mo", "1d", "1/3", "2/3", 0.5], ["Se", "2g", 0, 0, 0.3712], ["Se", "2h", "1/3", "2/3", 0.1184]], "relaxed_in": "r²SCAN+rVV10", "starting_structure": "a calculated one from the Open Quantum Materials Database"}, "ground_state": {"method": "r²SCAN+rVV10", "program": "our DFT code", "energy_above_hull_meV_per_atom": 75, "magnetic_order": "antiferromagnetic"}, "notes_on_the_results": {"notes": ["The remaining notes are on the crystal's structure and ground state.", "A non-collinear magnetic order, of which none was calculated, is likely to be lower.", "In its magnetic order, a distortion strains the crystal by up to 0.2% and shifts atoms by up to 0.04 Å, which is averaged out in the structure that is given."]}, "run_times": {"this_property": ["Our DFT code, r²SCAN+rVV10 single point with Bader charges (24 atoms, 80 k-points, spin-polarised): 95 s on 16 vCPUs (AMD EPYC)."]}}